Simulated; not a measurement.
{"material": "amorphous SiO₂/largely crystalline HfO₂ with an oxide layer of 50% Po and 50% Ta", "family": "dipole layers between amorphous silica and largely crystalline hafnia", "design": {"dopant": "Po", "codopant": "Ta", "share": 50}, "added_cations_1e14_per_cm2": {"Po": 3.63, "Ta": 3.63}, "method": "Learned potentials made this structure. NEP89 quenched the two films, and PET-MAD relaxed them, and then, with every mass set to 25 u, melted the middle of the stack at 5000 K, held it at 3200 K for 4.5 ps, cooled it to 1400 K in 9 ps and then to 100 K, and relaxed it. r²SCAN at 500 eV (PAW, Γ point, dipole correction) then relaxed it for up to 12 steps, towards 0.12 eV/Å. Atoms tagged 0 stayed where the potentials put them, and those tagged 2 moved as one body. The undoped stacks' and crystalline oxides' values were calculated beforehand in the DFT code, with the same PAW files. A threshold shift is the vacuum step of a blank, which is the same stack with a layer of HfO₂, less this stack's.", "check_against_measurements": "This method missed its check: for six elements, differences between mean shifts were 0.32 V off, where 0.25 was allowed and predicting no change gives 0.44. That supports a large change's direction, and not its size. The other quantities are unchecked. No measured shift was compared for Po.", "limits": "There is no silicon channel, gate metal or fixed charge, and the layer was put at the interface by hand. The potentials have no explicit long-range electrostatics. PET-MAD's energies favour large dipoles more than r²SCAN's do, so it probably exaggerates differences between layers. The slab's free faces can set its gap. The melt's height is fixed by an assumed volume for each oxide, which the added thickness mostly repeats.", "note": "This is one small glass. Its step scatters from glass to glass by 0.6 to 1.2 V, depending on the layer, so only the mean of many is a prediction. A state's shares are as the DFT code divides it among the atoms, and another division would give other shares.", "zero_of_the_shifts": "The blank only adds HfO₂ to HfO₂, which should shift nothing, yet its vacuum step lies 0.26 ± 0.05 V from that of the stack with no layer, for an unknown cause. So the zero of these shifts is unsure by about that much, and those from the blank were mostly more negative than the measured ones.", "threshold_shift_of_all_cells_V": {"mean": -0.796, "standard_error": 0.076, "cells": 125, "mean_from_the_stack_with_no_layer": -0.512}, "r2SCAN": {"vacuum_step_hafnia_less_silica_eV": -1.336, "slab_gap_eV": 3.378, "highest_filled_state_shares": {"O": 0.95, "Si": 0.0, "Hf": 0.05, "Po": 0.0, "Ta": 0.0}, "lowest_empty_state_shares": {"O": 0.46, "Si": 0.0, "Hf": 0.08, "Po": 0.44, "Ta": 0.02}, "threshold_shift_V": -0.488, "largest_force_left_eV_per_angstrom": 0.095, "dopants": {"Po": {"effective_coordination_number": 3.74, "oxygen_bond_angstrom": 2.073, "share_of_its_oxygens_on_Si": 0.2, "share_of_its_oxygens_on_Hf": 0.6}, "Ta": {"effective_coordination_number": 4.95, "oxygen_bond_angstrom": 1.935, "share_of_its_oxygens_on_Si": 0.05, "share_of_its_oxygens_on_Hf": 0.75}}, "Si_O_Si_bridges": 46, "oxygens_on_one_Si": 4, "O_O_bonds": 0}, "structure_from_the_learned_potentials": {"cell_angstrom": [10.5, 10.5, 30.0], "elements": "O Si O O O O O O Si Si O O O Si O O O Si O O Si O O O Si Si O Si Si Si Si O O O O O O Si Si O Si O Si O O O O O Si Si O O O Si O O O Si O O Si O Si O O Si Si O O O O O Hf O O O Hf O O O O O O O O O Hf O Hf O O O O O O O Hf O O O O O Hf O Hf O O O Hf O Hf Hf Hf O O O Hf O Hf Hf O O O Hf Hf O Hf O Hf O O Hf O O O Hf O Hf Hf Hf O Hf O O O O O O O Po O O Po Ta O O Ta O O Ta Po O Po Ta O O O O O O", "tags": "11000011000111110101000110110001100010001001010111000100100101010110100021211122221122221212212211122111121222221212111121122122212211111212211111111111111111111111111111", "positions_angstrom": [[8.401, 4.322, 12.343], [0.815, 1.053, 9.417], [7.84, 9.416, 5.843], [8.157, 5.403, 7.632], [1.144, 0.239, 6.09], [3.814, 4.537, 5.83], [7.335, 9.262, 10.39], [6.494, 1.078, 9.991], [5.002, 1.686, 6.365], [2.759, 5.348, 6.793], [5.724, 2.92, 5.62], [2.864, 2.731, 11.676], [4.739, 9.645, 10.284], [4.557, 9.153, 11.822], [5.443, 5.904, 10.147], [6.311, 6.189, 12.822], [7.448, 3.324, 9.141], [9.747, 4.858, 11.627], [1.737, 1.59, 8.212], [3.194, 9.85, 12.426], [8.158, 5.497, 6.005], [0.932, 2.723, 5.892], [3.029, 6.828, 6.211], [9.42, 4.867, 10.014], [9.983, 7.974, 11.807], [9.995, 9.21, 8.895], [9.977, 8.387, 10.256], [1.259, 2.576, 11.773], [6.322, 9.556, 6.409], [4.019, 7.942, 6.827], [8.679, 4.283, 8.683], [4.282, 7.556, 11.875], [10.228, 6.383, 12.001], [1.177, 5.092, 6.692], [6.14, 9.698, 8.027], [0.122, 8.522, 5.847], [9.948, 10.363, 16.652], [4.744, 5.787, 8.689], [5.435, 4.437, 6.074], [9.903, 0.354, 8.945], [5.111, 6.163, 11.747], [5.652, 0.36, 5.749], [0.051, 3.935, 6.47], [4.162, 4.891, 12.089], [9.838, 3.474, 7.864], [4.953, 3.225, 10.126], [8.956, 8.503, 7.883], [1.617, 10.478, 10.369], [1.655, 10.21, 11.97], [6.09, 2.453, 9.266], [4.578, 7.365, 8.264], [5.369, 8.294, 5.995], [9.338, 4.465, 5.516], [7.559, 9.539, 11.999], [8.583, 6.984, 5.605], [2.973, 9.179, 6.736], [0.536, 2.326, 10.345], [1.333, 9.26, 6.694], [5.412, 1.902, 7.911], [4.824, 3.451, 19.182], [9.041, 8.372, 6.261], [5.981, 9.506, 12.604], [1.845, 1.586, 6.592], [8.509, 8.268, 12.404], [5.596, 4.886, 7.636], [4.351, 3.348, 11.64], [6.163, 10.038, 9.596], [3.397, 1.702, 6.182], [0.674, 8.969, 12.435], [3.217, 5.222, 8.376], [0.969, 8.95, 8.25], [6.674, 5.241, 5.375], [6.436, 7.726, 24.198], [6.852, 3.206, 17.623], [10.392, 5.988, 24.572], [5.489, 5.637, 16.157], [3.52, 1.054, 16.743], [6.477, 2.404, 20.842], [2.334, 9.484, 24.619], [5.139, 9.475, 24.568], [2.653, 4.228, 22.795], [10.433, 4.239, 22.608], [3.118, 9.408, 17.402], [9.158, 2.315, 20.997], [2.335, 5.978, 24.613], [7.908, 0.729, 22.807], [6.434, 0.727, 24.195], [7.58, 9.48, 24.625], [10.074, 4.109, 20.342], [10.439, 0.731, 22.612], [4.029, 9.646, 20.754], [10.385, 2.491, 24.562], [2.658, 0.729, 22.804], [1.332, 4.803, 19.491], [5.189, 7.721, 22.61], [7.911, 7.734, 22.814], [7.784, 2.333, 19.193], [8.29, 6.558, 15.591], [6.848, 4.156, 14.647], [5.182, 4.225, 22.602], [2.328, 2.483, 24.614], [0.171, 6.247, 17.166], [5.015, 0.991, 20.458], [7.922, 4.296, 19.981], [2.692, 3.166, 19.302], [10.441, 7.745, 22.619], [7.69, 0.947, 15.061], [7.905, 4.235, 22.802], [3.773, 5.978, 23.085], [7.576, 2.48, 24.613], [9.023, 5.984, 23.098], [1.185, 4.232, 24.192], [2.536, 9.655, 19.318], [5.188, 0.722, 22.607], [1.206, 9.52, 20.871], [5.138, 5.971, 24.564], [9.492, 7.959, 16.53], [9.129, 9.448, 20.915], [10.482, 7.872, 20.455], [6.691, 9.631, 15.547], [5.134, 2.479, 24.561], [3.251, 4.746, 17.914], [7.471, 8.911, 17.243], [1.191, 7.734, 24.202], [1.185, 0.732, 24.196], [1.791, 7.58, 19.268], [3.774, 9.479, 23.09], [7.581, 5.976, 24.623], [9.018, 2.484, 23.088], [5.962, 5.68, 18.833], [10.39, 9.492, 24.583], [3.769, 2.479, 23.084], [3.709, 2.441, 21.039], [6.67, 8.149, 20.071], [1.846, 2.388, 17.553], [5.991, 4.346, 20.6], [6.556, 0.509, 19.181], [6.431, 4.228, 24.19], [0.019, 0.736, 20.518], [9.027, 9.484, 23.102], [2.659, 7.731, 22.807], [7.899, 9.442, 19.123], [1.022, 0.305, 18.739], [9.685, 6.067, 20.908], [5.925, 7.923, 14.893], [0.699, 8.341, 15.503], [9.698, 3.074, 18.459], [4.378, 2.836, 16.358], [5.056, 0.104, 15.972], [7.344, 2.776, 13.337], [8.629, 9.021, 14.915], [2.855, 6.971, 16.693], [2.652, 8.736, 15.479], [1.806, 6.108, 17.952], [4.453, 5.895, 20.926], [1.119, 1.144, 12.616], [0.051, 1.636, 17.44], [10.17, 2.215, 15.732], [9.547, 8.206, 18.658], [5.249, 4.144, 17.323], [4.963, 7.287, 19.52], [2.202, 0.317, 15.448], [9.636, 0.33, 14.625], [6.673, 6.176, 14.777], [9.092, 0.723, 18.916], [1.093, 2.462, 20.41], [5.398, 2.576, 12.623], [0.48, 3.918, 12.224], [8.313, 0.366, 12.467], [3.633, 1.002, 18.874]]}, "structure_after_r2SCAN": {"cell_angstrom": [10.5, 10.5, 30.0], "elements": "O Si O O O O O O Si Si O O O Si O O O Si O O Si O O O Si Si O Si Si Si Si O O O O O O Si Si O Si O Si O O O O O Si Si O O O Si O O O Si O O Si O Si O O Si Si O O O O O Hf O O O Hf O O O O O O O O O Hf O Hf O O O O O O O Hf O O O O O Hf O Hf O O O Hf O Hf Hf Hf O O O Hf O Hf Hf O O O Hf Hf O Hf O Hf O O Hf O O O Hf O Hf Hf Hf O Hf O O O O O O O Po O O Po Ta O O Ta O O Ta Po O Po Ta O O O O O O", "tags": "11000011000111110101000110110001100010001001010111000100100101010110100021211122221122221212212211122111121222221212111121122122212211111212211111111111111111111111111111", "positions_angstrom": [[8.284, 4.423, 12.414], [0.79, 1.083, 9.411], [7.84, 9.416, 5.843], [8.157, 5.403, 7.632], [1.144, 0.239, 6.09], [3.814, 4.537, 5.83], [7.137, 9.177, 10.434], [6.494, 1.07, 9.98], [5.002, 1.686, 6.365], [2.759, 5.348, 6.793], [5.724, 2.92, 5.62], [2.765, 2.704, 11.634], [4.611, 9.769, 10.259], [4.363, 9.181, 11.754], [5.426, 5.905, 10.148], [5.951, 6.293, 12.863], [7.448, 3.324, 9.141], [9.626, 4.9, 11.663], [1.737, 1.59, 8.212], [3.06, 9.896, 12.446], [8.158, 5.497, 6.005], [0.932, 2.723, 5.892], [3.029, 6.828, 6.211], [9.357, 4.88, 10.039], [9.89, 8.009, 11.822], [9.995, 9.21, 8.895], [9.913, 8.431, 10.276], [1.151, 2.615, 11.755], [6.322, 9.556, 6.409], [4.019, 7.942, 6.827], [8.679, 4.283, 8.683], [4.037, 7.598, 11.663], [10.151, 6.426, 12.017], [1.177, 5.092, 6.692], [6.14, 9.698, 8.027], [0.122, 8.522, 5.847], [8.974, 10.397, 16.654], [4.744, 5.787, 8.689], [5.435, 4.437, 6.074], [9.903, 0.354, 8.945], [4.881, 6.21, 11.666], [5.652, 0.36, 5.749], [0.051, 3.935, 6.47], [3.933, 4.925, 11.943], [9.838, 3.474, 7.864], [4.918, 3.215, 10.107], [8.956, 8.503, 7.883], [1.544, 10.504, 10.395], [1.525, 10.273, 12.001], [6.087, 2.455, 9.266], [4.578, 7.365, 8.264], [5.369, 8.294, 5.995], [9.338, 4.465, 5.516], [7.357, 9.486, 12.024], [8.583, 6.984, 5.605], [2.973, 9.179, 6.736], [0.468, 2.367, 10.309], [1.333, 9.26, 6.694], [5.412, 1.902, 7.911], [3.68, 3.486, 19.145], [9.041, 8.372, 6.261], [5.764, 9.444, 12.631], [1.845, 1.586, 6.592], [8.423, 8.31, 12.43], [5.596, 4.886, 7.636], [4.234, 3.368, 11.583], [6.074, 10.055, 9.589], [3.397, 1.702, 6.182], [0.559, 9.017, 12.484], [3.217, 5.222, 8.376], [0.969, 8.95, 8.25], [6.674, 5.241, 5.375], [5.224, 7.836, 24.14], [5.677, 3.251, 17.552], [9.181, 6.098, 24.513], [4.431, 5.533, 15.941], [2.502, 1.058, 16.646], [5.302, 2.523, 20.822], [1.123, 9.594, 24.561], [3.928, 9.585, 24.51], [1.441, 4.338, 22.737], [9.222, 4.35, 22.55], [2.04, 9.481, 17.398], [7.965, 2.424, 20.925], [1.123, 6.088, 24.554], [6.697, 0.84, 22.749], [5.223, 0.837, 24.137], [6.369, 9.59, 24.566], [8.891, 4.221, 20.275], [9.228, 0.841, 22.553], [2.86, 9.756, 20.693], [9.173, 2.601, 24.504], [1.447, 0.839, 22.745], [0.172, 4.879, 19.427], [3.978, 7.831, 22.552], [6.7, 7.844, 22.756], [6.606, 2.433, 19.146], [7.249, 6.687, 15.86], [6.394, 4.308, 14.68], [3.97, 4.336, 22.544], [1.117, 2.593, 24.555], [-0.863, 6.39, 17.116], [3.847, 1.115, 20.415], [6.735, 4.409, 19.91], [1.524, 3.191, 19.226], [9.23, 7.855, 22.561], [6.886, 0.972, 14.813], [6.694, 4.345, 22.744], [2.561, 6.088, 23.027], [6.364, 2.59, 24.555], [7.812, 6.094, 23.04], [-0.027, 4.342, 24.133], [1.369, 9.772, 19.292], [3.976, 0.832, 22.549], [0.034, 9.635, 20.838], [3.926, 6.081, 24.505], [8.494, 8.125, 16.55], [7.94, 9.566, 20.849], [9.32, 7.986, 20.429], [5.742, 9.754, 15.307], [3.922, 2.589, 24.502], [2.1, 4.757, 17.87], [6.452, 9.166, 17.095], [-0.021, 7.844, 24.143], [-0.026, 0.842, 24.138], [0.653, 7.67, 19.264], [2.563, 9.589, 23.032], [6.369, 6.087, 24.564], [7.807, 2.594, 23.03], [4.728, 5.754, 18.705], [9.179, 9.602, 24.524], [2.558, 2.59, 23.026], [2.501, 2.524, 20.979], [5.519, 8.202, 19.894], [0.696, 2.426, 17.452], [4.806, 4.45, 20.547], [5.4, 0.61, 19.171], [5.219, 4.338, 24.132], [-1.174, 0.843, 20.474], [7.816, 9.594, 23.044], [1.448, 7.841, 22.748], [6.737, 9.557, 19.024], [-0.13, 0.441, 18.729], [8.528, 6.172, 20.837], [4.973, 7.959, 14.83], [-0.288, 8.406, 15.424], [8.526, 3.181, 18.37], [3.232, 2.88, 16.284], [4.074, 0.132, 15.898], [7.13, 2.958, 13.493], [7.707, 9.039, 14.817], [1.892, 7.035, 16.793], [1.672, 8.71, 15.489], [0.71, 6.182, 17.972], [3.262, 6.013, 20.833], [0.962, 1.199, 12.607], [-1.089, 1.736, 17.384], [9.101, 2.241, 15.614], [8.415, 8.326, 18.635], [4.084, 4.201, 17.262], [3.795, 7.373, 19.417], [1.24, 0.282, 15.332], [8.885, 0.244, 14.572], [5.809, 6.236, 14.832], [7.928, 0.835, 18.825], [-0.102, 2.575, 20.346], [5.278, 2.686, 12.624], [0.371, 3.945, 12.226], [8.021, 0.375, 12.446], [2.488, 1.102, 18.796]]}, "run_times": ["melt and quench of 2 cells with the learned potential PET-MAD, 64 runs (170 atoms): 2,126 to 9,686 s each on 4 vCPUs (AMD EPYC, Intel Xeon).", "r²SCAN relaxation, 126 runs (170 atoms): 477 to 2,727 s each on 16 vCPUs (AMD EPYC, Intel Xeon).", "HSE06 single point, 4 runs (170 atoms): 732 to 1,342 s each on 16 vCPUs (AMD EPYC, Intel Xeon)."]}